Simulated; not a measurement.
{"formula": "Ba2ScTaO6", "space_group": "Fm-3m", "property": "electric field gradients and quadrupole couplings", "method": {"name": "r²SCAN", "program": "dft", "known_error": "In our tests on 74 crystals, 83 quadrupole couplings of various elements lay typically 10% from the measured ones, and within 25% four times in five, though small ones can be far off."}, "notes": ["The gradients are for atoms at rest. Vzz is the tensor's principal value of largest size. A coupling is the size of eQVzz/h, for the isotope's tabulated quadrupole moment Q (Stone, IAEA, INDC(NDS)-0833, 2021).", "Spin–orbit coupling is left out, which can move the gradients at and beside Ta. In our tests it moved some heavy elements' by next to nothing, and Bi's in Bi₂Se₃ by over half.", "The remaining notes are on the crystal's structure and ground state.", "In a wide-gap oxide of Ti, V, Nb, Ta, Mo or W, the gap in r²SCAN is typically 0 to 15% below the measured edge of absorption, by our tests."], "values": {"sites": {"Ba": {"Vzz_1e21_V_per_m2": 0.0}, "Sc": {"Vzz_1e21_V_per_m2": 0.0}, "Ta": {"Vzz_1e21_V_per_m2": 0.0}, "O": {"Vzz_1e21_V_per_m2": 0.54, "asymmetry": 0.0, "Vzz_axis": "along ⟨100⟩ (along its bonds to Sc and Ta)", "isotope": "17O", "quadrupole_coupling_size_MHz": 0.333, "highest_NQR_line_MHz": 0.1}}}, "structure": {"cell": {"a": 8.237}, "sites": [["Ba", "8c", 0.25, 0.25, 0.25], ["Sc", "4a", 0, 0, 0], ["Ta", "4b", 0.5, 0.5, 0.5], ["O", "24e", 0.2574, 0, 0]], "relaxed_in": "r²SCAN", "starting_structure": "a calculated one from the Materials Project"}, "ground_state": {"method": "r²SCAN", "program": "dft", "energy_above_hull_meV_per_atom": 0, "magnetic_order": "none"}, "notes_on_the_results": {"notes": ["Among the atoms of O, Vzz lies along 3 different directions.", "By Löwdin's projections, O's p orbital along the axis of Vzz holds 1.65 electrons, and the two across it 1.67 each on average. These counts move charge from anions to cations, so they compare only between sites with like neighbours, and to about 0.03 electron. In our tests an imbalance of under 0.2 electron followed the gradient poorly."]}, "run_times": {"this_property": ["r²SCAN single point with electric field gradients (10 atoms, 7×7×7 k-mesh): 6 s on 4 vCPUs (Intel Xeon).", "r²SCAN single point (10 atoms, 7×7×7 k-mesh): 6 s on 4 vCPUs (AMD EPYC).", "Together these used 48 vCPU-seconds."]}}